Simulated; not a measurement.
{"formula": "LiH2AsO4", "space_group": "Pna2_1", "property": "Seebeck coefficient against doping and temperature", "of": {"carriers": "holes"}, "method": {"name": "Boltzmann equation at a constant relaxation time, on HSE06's bands with spin–orbit coupling", "program": "The DFT code and BoltzTraP2 26.3.1", "known_error": "In our only tests with gaps over 1 eV in r²SCAN, on three oxides and TiCoSb, whose gaps reach 2.2 eV, it fell short of all 14 measured coefficients, typically by a third. Our tests had bands that were fitted to HSE06's levels at fewer k-points."}, "notes": ["Each mass is that of one parabolic band with as many holes and the same conductivity or Seebeck coefficient.", "The values without an axis are for grains of all orientations side by side.", "While one sign of carrier conducts, the coefficient depends on how the relaxation time changes with energy, and not on its length. The second set of values has scattering in proportion to the density of states, which in doped crystals missed measurements by more, nearly always falling short, and sometimes had the wrong sign.", "Doping only moves the Fermi level in the static crystal's bands, which is crude at 10²¹ per cm³. Phonon drag and polarons are left out, and whether the crystal can be so doped or so heated isn't calculated.", "The remaining notes are on the crystal's structure and ground state.", "The gap in r²SCAN is typically 20 to 30% too narrow, by our tests."], "caution": "Some of these results are doubtful; see the notes after them.", "values": {"net_doping_per_cm3": [1e+18, 1e+19, 1e+20, 1e+21], "seebeck_coefficient_microvolt_per_K": {"300 K": [808, 610, 411, 212], "600 K": [858, 660, 461, 262], "900 K": [889, 690, 492, 293]}, "seebeck_coefficient_with_scattering_by_density_of_states_microvolt_per_K": {"300 K": [781, 583, 385, 188], "600 K": [848, 650, 452, 254], "900 K": [894, 695, 497, 300]}, "seebeck_coefficient_by_axis_microvolt_per_K": {"a": {"300 K": [864, 665, 467, 274], "600 K": [917, 718, 520, 321], "900 K": [936, 738, 539, 340]}, "b": {"300 K": [848, 649, 451, 250], "600 K": [876, 678, 479, 279], "900 K": [898, 699, 500, 301]}, "c": {"300 K": [789, 591, 392, 190], "600 K": [830, 632, 433, 233], "900 K": [860, 661, 463, 263]}}, "conductivity_over_relaxation_time_1e18_per_ohm_m_s": {"300 K": [0.0016, 0.016, 0.16, 1.5], "600 K": [0.00092, 0.0092, 0.091, 0.87], "900 K": [0.00063, 0.0063, 0.063, 0.61]}, "conductivity_over_relaxation_time_by_axis_1e18_per_ohm_m_s": {"a": {"300 K": [0.00067, 0.0067, 0.067, 0.66], "600 K": [0.00061, 0.0061, 0.061, 0.61], "900 K": [0.00054, 0.0054, 0.054, 0.54]}, "b": {"300 K": [0.00072, 0.0072, 0.072, 0.72], "600 K": [0.00051, 0.0051, 0.051, 0.5], "900 K": [0.00037, 0.0037, 0.037, 0.36]}, "c": {"300 K": [0.0035, 0.035, 0.35, 3.2], "600 K": [0.0016, 0.016, 0.16, 1.5], "900 K": [0.00098, 0.0098, 0.097, 0.92]}}, "fermi_level_below_the_valence_band_top_eV": {"300 K": [-0.2, -0.14, -0.08, -0.01], "600 K": [-0.44, -0.32, -0.2, -0.08], "900 K": [-0.7, -0.52, -0.34, -0.16]}, "conductivity_mass_in_electron_masses": {"300 K": [17, 17, 17, 19], "600 K": [31, 31, 31, 32], "900 K": [45, 45, 45, 46]}, "seebeck_mass_in_electron_masses": {"300 K": [11, 11, 11, 11], "600 K": [8.4, 8.4, 8.4, 8.1], "900 K": [7.1, 7.1, 7.1, 6.9]}, "highest_power_factor_over_relaxation_time_1e10_W_per_m_K2_s": {"300 K": 6.8, "600 K": 6.0, "900 K": 5.2}, "doping_at_that_power_factor_per_cm3": {"300 K": 1e+21, "600 K": 1e+21, "900 K": 1e+21}, "seebeck_coefficient_at_that_power_factor_microvolt_per_K": {"300 K": 212, "600 K": 262, "900 K": 293}, "gap_of_these_bands_eV": 6.3}, "structure": {"cell": {"a": 6.401, "b": 7.711, "c": 7.308}, "sites": [["Li", "4a", 0.0182, 0.2148, 0], ["H", "4a", 0.016, 0.8786, 0.0574], ["H", "4a", 0.0168, 0.3633, 0.3276], ["As", "4a", 0.1976, 0.5799, 0.1739], ["O", "4a", 0.0596, 0.0114, 0.5971], ["O", "4a", 0.0785, 0.3808, 0.2001], ["O", "4a", 0.0778, 0.691, 0.0097], ["O", "4a", 0.2191, 0.6864, 0.3694]], "relaxed_in": "r²SCAN", "starting_structure": "a measured one from the Crystallography Open Database"}, "ground_state": {"method": "r²SCAN", "program": "dft", "energy_above_hull_meV_per_atom": 5, "magnetic_order": "none"}, "notes_on_the_results": {"notes": ["The holes are so heavy that they may hop rather than move in bands, which the calculation assumes.", "HSE06's levels were calculated at every k-point. A rough fit to them, from r²SCAN's bands, served only to choose the first of those k-points.", "The bands have a gap of 6.30 eV, against a gap of 5.02 eV in r²SCAN with spin–orbit coupling.", "Within 0.3 eV of their top, the valence bands have maxima at Γ (one valley), at the zone-boundary point k = (0.5, 0.5, 0) (one valley, 0.02 eV lower), at a point near k = (0, 0.19, 0) (2 valleys, 0.07 eV lower), at the zone-boundary point k = (0, 0.5, 0) (one valley, 0.10 eV lower) and further off at other points. Here k is in the reciprocal axes of the conventional cell. Valleys with a barrier of under 15 meV between them count as one. Where two bands cross, the interpolation can make the crossing look like a valley.", "The sums count the calculated bands' states within 1.2 eV of the band edges, with BoltzTraP2's limit on the Fermi function's argument (fd._FD_XMAX) set to 60. For the second set, our script finds the mean squared velocity at each energy in bins of 0.005 meV, on up to eight randomly shifted k-meshes.", "BoltzTraP2 interpolated the bands from 61 k-points that symmetry leaves distinct, and misses further points near the edges by about 1 meV. As a check, the sums were repeated with those further points in the interpolation, with other random shifts. That changes the given tables of Seebeck coefficients and conductivities by 3% or less, with a coefficient's size taken as at least 86 μV/K and at most 500.", "The highest power factor is sought among the dopings of 10¹⁷ to 10²¹ per cm³ that give the coefficient the carriers' own sign, and leave the Fermi level within 0.5 eV of the gap. At 300, 600 and 900 K it is still rising at one of those limits."]}, "run_times": {"this_property": ["r²SCAN+SOC single point with band energies, 5 runs (32 atoms, 36 k-points): from 18 s (bands at 4 k-points) to 2.0 min (bands at 50 k-points) on 16 vCPUs, summing to 3.7 min.", "Gaussian-process model of a hybrid's correction to the bands, 3 runs: 1 to 2 s each on 4 vCPUs (Intel Xeon), summing to 4 s.", "HSE06+SOC single point with band energies, 5 runs (32 atoms, 3×3×3 k-mesh, bands at 6 k-points, light settings): 1.9 to 2.2 min each on 32 vCPUs (AMD EPYC), summing to 10 min.", "HSE06+SOC single point with band energies (32 atoms, 3×3×3 k-mesh, bands at 30 k-points, light settings): 34 min on 16 vCPUs (Intel Xeon).", "HSE06+SOC single point with band energies, 2 runs (32 atoms, 3×3×3 k-mesh, light settings): 15 min (bands at 29 k-points) and 21 min (bands at 30 k-points) on 32 vCPUs (Intel Xeon).", "BoltzTraP2, band interpolation and Boltzmann transport, 2 runs (32 atoms, 38 bands): 44 s (89 irreducible k-points) and 45 s (61 irreducible k-points) on 4 vCPUs (AMD EPYC).", "BoltzTraP2, band interpolation and search for valleys (32 atoms, 38 bands, 61 irreducible k-points): 4 s on 4 vCPUs (AMD EPYC).", "Together these used 35 vCPU-hours."]}}